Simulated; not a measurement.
{"formula": "La6Al3S14", "space_group": "P3", "property": "relaxed structure and formation energy", "method": {"name": "r²SCAN", "program": "dft", "known_error": "On compounds other than oxides and halides in our tests, it missed measured formation enthalpies by 0.06 eV per atom and volumes by 1.6% on average. Its competing phases and elements may have used any of our builds. Put on one zero, their energies agreed within 0.13 meV per atom in nine of ten, but about one magnetic run in fifty ended in another state."}, "notes": ["A learned potential took the relaxation's first steps, and DFT finished it. No distortion of lower symmetry was looked for, except any that an order of spins or orbitals brings, so the crystal may be unstable against one.", "The hull is built from a list of measured and predicted phases of these elements, in the same method. Most of those were relaxed by a learned potential and then loosely by DFT, which in a few left the potential's cell as it was.", "The states at the Fermi level are averaged over about 0.1 eV.", "A label such as La1 counts that element's sites, in the structure's order.", "The formation energy is relative to double hcp La, fcc Al and orthorhombic S₈.", "Our list of phases has no other structure of this formula, so none was compared."], "caution": "Some of these results are doubtful; see the notes after them.", "structure": {"cell": {"a": 10.254, "c": 5.938}, "sites": [["La", "3d", 0.0347, 0.4678, 0], ["La", "3d", 0.2967, 0.1996, 0.5012], ["Al", "1a", 0, 0, 0.0799], ["Al", "1b", "1/3", "2/3", 0.5829], ["Al", "1c", "2/3", "1/3", 0.7336], ["S", "1a", 0, 0, 0.7087], ["S", "1b", "1/3", "2/3", 0.2112], ["S", "3d", 0.0805, 0.2308, 0.2253], ["S", "3d", 0.186, 0.7503, 0.7281], ["S", "3d", 0.4366, 0.2483, 0.9614], ["S", "3d", 0.5181, 0.1027, 0.5066]], "relaxed_in": "r²SCAN", "before_relaxation": {"source": "a calculated one from the Alexandria database", "space_group": "P3", "cell": {"a": 10.255, "c": 5.944}, "sites": [["La", "3d", 0.0343, 0.4674, 0], ["La", "3d", 0.297, 0.1997, 0.5034], ["Al", "1a", 0, 0, 0.0827], ["Al", "1b", "1/3", "2/3", 0.5835], ["Al", "1c", "2/3", "1/3", 0.7361], ["S", "1a", 0, 0, 0.7095], ["S", "1b", "1/3", "2/3", 0.2096], ["S", "3d", 0.0805, 0.2318, 0.2292], ["S", "3d", 0.1853, 0.7504, 0.7304], ["S", "3d", 0.4357, 0.2482, 0.9638], ["S", "3d", 0.5176, 0.1018, 0.5091]]}}, "values": {"formation_energy_eV_per_atom": -2.055, "energy_above_hull_meV_per_atom": 42, "cohesive_energy_eV_per_atom": 5.35, "band_gap_eV": 0.0, "states_at_fermi_level_per_eV_per_atom": 0.39, "unenhanced_sommerfeld_coefficient_mJ_per_K2_per_mol_of_atoms": 0.92, "density_g_per_cm3": 4.19, "volume_Å3_per_atom": 23.51, "magnetic_order": "none", "dimensions_of_bonding": 3, "is_polar": true, "nearest_neighbours_Å": {"Al–S": 2.2, "La–S": 2.88}, "neighbours": {"La1": "8 S at 2.88 to 3.25 Å", "La2": "8 S (7 at 2.90 to 3.01 and 1 at 3.44 Å)", "Al1 and Al2": "4 S at 2.20 to 2.25 Å [AlS₄ tetrahedron, angles 106 to 113°]", "Al3": "6 S (3 at 2.47 and 3 at 2.48 Å) [AlS₆ octahedron, angles 86 to 93°]", "S1, S2, S3 and S4": "1 Al at 2.20 to 2.25 Å and 3 La at 2.88 to 3.01 Å", "S5": "1 Al at 2.47 Å and 4 La (3 at 2.89 to 3.01 and 1 at 3.44 Å)", "S6": "1 Al at 2.48 Å and 4 La at 2.90 to 3.25 Å"}, "shortest_distances_of_other_pairs_Å": {"La–Al": 3.6}, "lowest_mixture_of_other_formulas": [{"formula": "La9Al5S21", "space_group": "R3", "share_of_atoms": 0.812, "formation_energy_eV_per_atom": -2.112, "structure_is_from": "the Materials Project"}, {"formula": "LaS2", "space_group": "Pnma", "share_of_atoms": 0.13, "formation_energy_eV_per_atom": -2.15, "structure_is_from": "the Materials Project"}, {"formula": "La3Al5S12", "space_group": "Ia-3d", "share_of_atoms": 0.058, "formation_energy_eV_per_atom": -1.761, "structure_is_from": "Alexandria"}], "energy_above_that_mixture_meV_per_atom": 42}, "notes_on_the_results": {"notes": ["Through its 8 S, each La shares faces with 2 La and 1 Al, edges with 4 La and 1 Al, and corners with 6 La and 3 Al. Through their 4 S, Al1 and Al2 each share edges with 3 La, and corners with 6 La. Through its 6 S, Al3 shares faces with 6 La, and corners with 6 La.", "The relaxed crystal is itself among the listed phases, one from Alexandria.", "No lower state came from starting with parallel spins.", "Its Fermi level lies about 0.3 eV below a gap of about 2.5 eV, with 1 hole between them for every 23 atoms. A functional without exact exchange, or a high symmetry, can spread out a carrier that the real crystal traps."]}, "run_times": {"relaxation_and_ground_state": ["The learned potential PET-MAD, first guess at the structure, which DFT may not use (23 atoms): 14 s on 4 vCPUs (AMD EPYC).", "r²SCAN single point (23 atoms, 24 k-points, spin-polarised): 45 s on 4 vCPUs (AMD EPYC).", "r²SCAN single point, 4 runs (23 atoms): from 10 s (72 k-points, light settings) to 22 s (225 k-points) on 16 vCPUs (AMD EPYC), summing to 57 s.", "r²SCAN relaxation (23 atoms, 72 k-points, 6 steps): 23 s on 16 vCPUs (AMD EPYC).", "r²SCAN single point with band energies (23 atoms, 112 k-points, bands at 108 k-points): 61 s on 16 vCPUs (AMD EPYC).", "Together these used 42 vCPU-minutes."]}}